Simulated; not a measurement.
{"title": "Infrared bands before and after a step. First ligand exchange, on hydroxylated monoclinic HfO₂(-111), with 2.3 terminal OH and 2.3 bridging OH per nm²: SiCl₄ binds at O–H and loses Cl as HCl", "sort": "first ligand exchange", "process": "Steps of this sort occur in a precursor's half-cycle of atomic layer deposition. These molecules and this surface are one of many combinations that were calculated for comparison, and need not be a working process.", "equation": "O–H* + SiCl₄ → O–SiCl₃* + HCl", "notation": "A star marks what is bound to the surface.", "surface": "hydroxylated monoclinic HfO₂(-111), with 2.3 terminal OH and 2.3 bridging OH per nm²", "molecules": ["SiCl₄, silicon tetrachloride", "HCl, hydrogen chloride"], "series": [{"series": "on several surfaces: SiCl₄ binds at X–H and loses Cl as HCl", "what_changes": "the surface", "here": "hydroxylated monoclinic HfO₂(-111), with 2.3 terminal OH and 2.3 bridging OH per nm²"}, {"series": "on hydroxylated monoclinic HfO₂(-111), with 2.3 terminal OH and 2.3 bridging OH per nm²: MCl₄ binds at O–H and loses Cl as HCl", "what_changes": "the central atom M", "here": "Si"}, {"series": "on hydroxylated monoclinic HfO₂(-111), with 2.3 terminal OH and 2.3 bridging OH per nm²: SiL₄ binds at O–H and loses L as HL", "what_changes": "the ligand L", "here": "Cl"}, {"series": "on hydroxylated monoclinic HfO₂(-111), with 2.3 terminal OH and 2.3 bridging OH per nm²: a precursor of Si binds at O–H and loses Cl as HCl", "what_changes": "the rest of the precursor", "here": "SiCl₄"}, {"series": "on hydroxylated monoclinic HfO₂(-111), with 2.3 terminal OH and 2.3 bridging OH per nm²: SiCl₄ loses one Cl after another, the first as it arrives from the gas", "what_changes": "the number of ligands already lost", "here": 0}], "method": {"structures": "The slab was cut from the bulk crystal, with 3 trilayers, of which the lowest is held. Water was split on it, at places that were sought with the learned potential PET-MAD and ranked in r²SCAN+rVV10. Its back has the same ending, which is held too. The cell has r²SCAN+rVV10's own lattice constants. A terminal OH can lean over to bridge two Hf at almost no change of energy, so an adsorbate can move it. On the like face of ZrO₂ every OH is bridging. A learned potential (or in a few steps a rule) proposed the step's product, and r²SCAN+rVV10 in our DFT code relaxed it and the surface before the step. Lower forms may exist. The periodic cell is 11.87 by 12.09 Å at 114°, with about 10 Å of vacuum along z. For this record each method relaxed all but the 45 held atoms again, in that same cell, by our quasi-Newton optimiser on VASP's forces, to 0.015 eV/Å unless a doubt says otherwise.", "dft": "Plane-wave PAW DFT in VASP 6.6.1, with a cutoff of 520 eV, the Γ point alone, Gaussian smearing of 0.01 eV, a dipole correction, and no spin unless a note says so. A value is r²SCAN+rVV10's unless it names another method.", "vibrations": "Each method's force constants are from central differences of its forces, at ±0.03 Å, or ±0.015 Å for an H on C, N, O, F or another H. Only the atoms whose positions are listed move: the added and the reacting groups, some other groups whose bond to H the step stretches, shortens or turns, and some of the atoms that hold them. The others are held in place, and atoms that a translation of the slab relates share their constants.", "bands": "A band gathers nearby modes with one assignment, and gives their summed intensity and their mean wavenumber, weighted by the intensities of r²SCAN+rVV10's modes. Another method's modes, and those with every moving H replaced by D, are matched by overlap, and left out where that is poor. Modes under 300 cm⁻¹ aren't given, nor the slab's own, nor most that are dark because like groups move out of phase. A band's coupling is the kinetic energy that the held neighbours would have as free masses, as a share of its own. It's stated from 4%, where the band is less sure, and the band is left out from 8%, or from 30% for a ligand's own motion. Some that are given still lie among the slab's own phonons, and would mix with them.", "assignments": "Our code makes the assignments, by each bond's share of the potential energy and the bends' kinetic energies. Shares are rough for bends, and for bonds in a ring or a bridge, so a name with a share under half is unsure too. “On” lists a group's bonded neighbours, and a dash says nothing of a bond's order. Symmetric and antisymmetric compare a bridge's bonds to like atoms, and otherwise the like bonds of the atom that is named first. A skeletal bend changes the directions of the named atom's bonds to heavy atoms. Its share is scaled down above 1100 cm⁻¹, where such motion is mostly recoil. A group is called hydrogen-bonded if its H points towards a C, N, O or F within 2.2 Å, and weakly so within 2.6 Å. Those limits are 2.3 and 2.9 Å for a heavier chalcogen or halogen, and 1.8 and 2.05 Å for a hydride. A force constant is the Cartesian one between the bond's two atoms, along the bond, and not a valence one.", "intensities": "An intensity is the usual double-harmonic one, per mole of cells, for only the named directions of the field. The normal one is from the slope of the whole cell's dipole, so it includes the slab's screening, and is that for a field in the vacuum. That slope is found from the forces in fields of ±0.1 V/Å in PBEsol, and otherwise from the displacements. The in-plane one sums both directions, from PBEsol's Born charges by perturbation theory, with no dipole correction. These are rough on so few k-points, and what their sum misses zero by is taken off the slab's own heavy atoms. ", "anharmonicity": "“With anharmonicity” is an estimate for stretches of H, which takes each bond as a Morse oscillator whose exponent is from DFT's forces at ±0.06 Å, with one exponent for all of a carbon's H. It's rough for hydrogen-bonded groups."}, "known_errors": ["Against 27 measured bands of groups on oxides and nitrides, mostly as powders or films, r²SCAN+rVV10's wavenumbers (with anharmonicity for stretches of H, and otherwise harmonic) are a median 1.5% off, or 27 cm⁻¹, with 11 too high. 25 are within 6%, and the worst is 9% off. Of 24 differences of 20 cm⁻¹ or more between like bands, 19 have the right sign, and their median error is 60%. 2 more measured bands couldn't be matched with a calculated one. 1 hadn't finished, and couldn't turn the verdict. That missed our marks, which were a median of 2.5%, nine in ten within 6%, four signs in five, and differences to 50%.", "Intensities weren't checked on surfaces. In 21 measured bands of 8 small gases, r²SCAN+rVV10's are a median 18% off, and lie between 0.7 and 1.6 times the measured ones, which are themselves unsure by 10 to 20%.", "On 10 structures, letting one more shell of atoms move moved the bands above 1200 cm⁻¹ by a median of under 0.1% (at most 0.9%), and moved or split the lower ones by a median 0.7% (at most 7.4%). The former's intensities of over 10 km/mol changed by a median of under 1% (at most 87%).", "On 10 structures, a cutoff of 800 eV with finer grids (or on a metal a finer k-mesh and semicore shells) moved the bands above 1200 cm⁻¹ by a median 0.4% (at most 0.9%), and moved or split the lower ones by a median 0.2% (at most 2.1%). The former's intensities of over 10 km/mol changed by a median 3% (at most 25%).", "Wavenumbers are unscaled, and are for this one structure at rest, with its periodic images moving in phase. Overtones, Fermi resonances, line widths, temperature, other conformers and sites, and coupling to groups that are held are all left out."], "before_the_step": {"moving_atoms": "HfH₃O₄", "modes_given": "10 of 24", "bands": [{"assignment": "O–H stretch of OH on Hf", "at": "O121", "modes": 1, "harmonic_per_cm": {"r²SCAN+rVV10": 3809, "rev-vdW-DF2": 3684, "PBEsol": 3704}, "with_anharmonicity_per_cm": 3623, "harmonic_with_D_per_cm": 2772, "bond_Å": {"r²SCAN+rVV10": 0.961, "rev-vdW-DF2": 0.972, "PBEsol": 0.972}, "force_constant_eV_per_Å2": 49.7}, {"assignment": "O–H stretch of hydrogen-bonded OH on two Hf", "at": "O115 O116", "modes": 2, "harmonic_per_cm": {"r²SCAN+rVV10": 3110, "rev-vdW-DF2": 2947, "PBEsol": 2684}, "with_anharmonicity_per_cm": 2811, "harmonic_with_D_per_cm": 2269, "bond_Å": {"r²SCAN+rVV10": 0.997, "rev-vdW-DF2": 1.012, "PBEsol": 1.03}, "force_constant_eV_per_Å2": 34.0, "hydrogen_bond": "1.73 Å from H to O"}, {"assignment": "bend of OH on two Hf", "at": "O115 O116", "modes": 2, "harmonic_per_cm": {"r²SCAN+rVV10": 1084, "rev-vdW-DF2": 1075, "PBEsol": 1139}, "range_per_cm": [1081, 1089], "harmonic_with_D_per_cm": 786, "normal_intensity_km_per_mol": {"r²SCAN+rVV10": 2.0, "rev-vdW-DF2": 1.4, "PBEsol": 0.7}}, {"assignment": "bend of OH on two Hf", "at": "O115 O116", "modes": 2, "harmonic_per_cm": {"r²SCAN+rVV10": 936, "rev-vdW-DF2": 939, "PBEsol": 1015}, "range_per_cm": [923, 943], "harmonic_with_D_per_cm": 679}, {"assignment": "bend of OH on Hf", "at": "O121", "share_percent": 79, "modes": 1, "harmonic_per_cm": {"r²SCAN+rVV10": 693, "rev-vdW-DF2": 682, "PBEsol": 689}}, {"assignment": "torsion of OH on Hf", "at": "O121", "share_percent": 63, "mixed_with": "motion of the slab's own bonds (24%)", "coupling_percent": 5, "modes": 1, "harmonic_per_cm": {"r²SCAN+rVV10": 552, "rev-vdW-DF2": 544, "PBEsol": 553}}, {"assignment": "Hf–O stretch of OH on Hf", "at": "O121", "coupling_percent": 4, "modes": 1, "harmonic_per_cm": {"r²SCAN+rVV10": 540, "rev-vdW-DF2": 517, "PBEsol": 513}, "bond_Å": {"r²SCAN+rVV10": 2.037, "rev-vdW-DF2": 2.05, "PBEsol": 2.049}, "force_constant_eV_per_Å2": 12.6}], "strongest_left_out_for_their_coupling": ["antisymmetric Hf–O stretch of OH on two Hf", "symmetric Hf–O stretch of OH on two Hf", "Hf–O stretch of OH on two Hf"], "positions_Å": "Hf97 -3.62 9.28 13.55; O109 -1.55 8.93 14.15; O115 -5.19 6.40 14.84; O116 1.07 10.07 14.84; H118 -4.68 7.15 15.24; H119 1.59 10.83 15.24; O121 -3.91 8.69 15.47; H124 -3.13 8.65 16.02"}, "after_the_step": {"moving_atoms": "Hf₃SiH₂O₄Cl₃", "modes_given": "13 of 39", "bands": [{"assignment": "O–H stretch of hydrogen-bonded OH on two Hf", "at": "O115", "modes": 1, "harmonic_per_cm": {"r²SCAN+rVV10": 3433, "rev-vdW-DF2": 3257, "PBEsol": 3137}, "with_anharmonicity_per_cm": 3197, "harmonic_with_D_per_cm": 2501, "bond_Å": {"r²SCAN+rVV10": 0.981, "rev-vdW-DF2": 0.995, "PBEsol": 1.003}, "force_constant_eV_per_Å2": 40.6, "hydrogen_bond": "1.89 Å from H to O"}, {"assignment": "O–H stretch of hydrogen-bonded OH on two Hf", "at": "O116", "modes": 1, "harmonic_per_cm": {"r²SCAN+rVV10": 3240, "rev-vdW-DF2": 3064, "PBEsol": 2785}, "with_anharmonicity_per_cm": 2967, "harmonic_with_D_per_cm": 2362, "bond_Å": {"r²SCAN+rVV10": 0.99, "rev-vdW-DF2": 1.005, "PBEsol": 1.023}, "force_constant_eV_per_Å2": 36.5, "hydrogen_bond": "1.78 Å from H to O"}, {"assignment": "bend of OH on two Hf", "at": "O116", "modes": 1, "harmonic_per_cm": {"r²SCAN+rVV10": 1041, "rev-vdW-DF2": 1035, "PBEsol": 1103}, "harmonic_with_D_per_cm": 760}, {"assignment": "bend of OH on two Hf", "at": "O115", "modes": 1, "harmonic_per_cm": {"r²SCAN+rVV10": 990, "rev-vdW-DF2": 986, "PBEsol": 1020}, "harmonic_with_D_per_cm": 721, "normal_intensity_km_per_mol": {"r²SCAN+rVV10": 0.4, "rev-vdW-DF2": 0.4, "PBEsol": 0.4}}, {"assignment": "Si–O stretch of O on Hf and Si", "at": "O121", "modes": 1, "harmonic_per_cm": {"r²SCAN+rVV10": 911, "rev-vdW-DF2": 879, "PBEsol": 886}, "harmonic_with_D_per_cm": 908, "bond_Å": {"r²SCAN+rVV10": 1.629, "rev-vdW-DF2": 1.643, "PBEsol": 1.643}, "force_constant_eV_per_Å2": 24.9}, {"assignment": "bend of OH on two Hf", "at": "O116", "coupling_percent": 4, "modes": 1, "harmonic_per_cm": {"r²SCAN+rVV10": 821, "rev-vdW-DF2": 837, "PBEsol": 939}, "harmonic_with_D_per_cm": 599}, {"assignment": "bend of OH on two Hf", "at": "O115", "modes": 1, "harmonic_per_cm": {"r²SCAN+rVV10": 737, "rev-vdW-DF2": 750, "PBEsol": 801}, "harmonic_with_D_per_cm": 539}, {"assignment": "Hf–O stretch of O on Hf and Si", "at": "O121", "share_percent": 68, "mixed_with": "antisymmetric Hf–O stretch of O on three Hf and Si (18%)", "modes": 1, "harmonic_per_cm": {"r²SCAN+rVV10": 623, "rev-vdW-DF2": 598, "PBEsol": 596}, "harmonic_with_D_per_cm": 626, "bond_Å": {"r²SCAN+rVV10": 2.052, "rev-vdW-DF2": 2.068, "PBEsol": 2.063}, "force_constant_eV_per_Å2": 10.1}, {"assignment": "Si–O stretch of O on three Hf and Si", "at": "O109", "share_percent": 55, "modes": 1, "harmonic_per_cm": {"r²SCAN+rVV10": 585, "rev-vdW-DF2": 550, "PBEsol": 576}, "harmonic_with_D_per_cm": 585, "bond_Å": {"r²SCAN+rVV10": 1.81, "rev-vdW-DF2": 1.839, "PBEsol": 1.815}, "force_constant_eV_per_Å2": 5.0}, {"assignment": "antisymmetric Hf–O stretch of O on three Hf and Si", "at": "O109", "share_percent": 42, "mixed_with": "skeletal bend at Si on three Cl and two O (26%)", "coupling_percent": 7, "modes": 1, "harmonic_per_cm": {"r²SCAN+rVV10": 527, "rev-vdW-DF2": 510, "PBEsol": 516}, "harmonic_with_D_per_cm": 525, "bond_Å": {"r²SCAN+rVV10": 2.297, "rev-vdW-DF2": 2.296, "PBEsol": 2.301}}, {"assignment": "Si–Cl stretch of Cl on Si", "at": "Cl130", "share_percent": 42, "mixed_with": "skeletal bend at Si on three Cl and two O (24%)", "modes": 1, "harmonic_per_cm": {"r²SCAN+rVV10": 503, "rev-vdW-DF2": 487, "PBEsol": 495}, "harmonic_with_D_per_cm": 503, "bond_Å": {"r²SCAN+rVV10": 2.12, "rev-vdW-DF2": 2.128, "PBEsol": 2.118}, "force_constant_eV_per_Å2": 9.1}, {"assignment": "Hf–O stretch of O on three Hf and Si", "at": "O109", "share_percent": 44, "coupling_percent": 5, "modes": 1, "harmonic_per_cm": {"r²SCAN+rVV10": 460, "rev-vdW-DF2": 447, "PBEsol": 448}, "harmonic_with_D_per_cm": 458, "normal_intensity_km_per_mol": {"r²SCAN+rVV10": 2.0, "rev-vdW-DF2": 0.1, "PBEsol": 0.4}, "bond_Å": {"r²SCAN+rVV10": 2.312, "rev-vdW-DF2": 2.302, "PBEsol": 2.303}}, {"assignment": "antisymmetric Si–Cl stretch of Cl on Hf and Si", "at": "Cl128 Cl131", "share_percent": 39, "mixed_with": "antisymmetric Hf–O stretch of O on three Hf and Si (29%); antisymmetric Hf–O stretch of OH on two Hf (26%)", "coupling_percent": 5, "modes": 1, "harmonic_per_cm": {"r²SCAN+rVV10": 433, "rev-vdW-DF2": 423, "PBEsol": 427}, "harmonic_with_D_per_cm": 427, "normal_intensity_km_per_mol": {"r²SCAN+rVV10": 0.1, "rev-vdW-DF2": 0.1, "PBEsol": 0.0}, "bond_Å": {"r²SCAN+rVV10": 2.177, "rev-vdW-DF2": 2.187, "PBEsol": 2.178}, "force_constant_eV_per_Å2": 6.0}], "strongest_left_out_for_their_coupling": ["antisymmetric Hf–O stretch of OH on two Hf", "symmetric Hf–O stretch of OH on two Hf", "Si–Cl stretch of Cl on Si"]}, "difference_spectrum": {"about": "r²SCAN+rVV10's harmonic spectrum of the moving groups alone, after the step less before, for a field along the normal, with Gaussian lines 20 cm⁻¹ wide at half height. These are its largest peaks above 1150 cm⁻¹ that come from the bands given, each as the km/mol of one line of the same height. A band that only shifts makes a loss beside a gain, though one of the two can be too low or too weak to be listed. Gases aren't included. Nor are any groups that were held, whose intensities can change by as much or more, as an adsorbate screens or turns them.", "peaks": [{"per_cm": 3809, "mostly": "O–H stretch of OH on Hf"}, {"per_cm": 3433, "mostly": "O–H stretch of hydrogen-bonded OH on two Hf"}, {"per_cm": 3240, "mostly": "O–H stretch of hydrogen-bonded OH on two Hf"}, {"per_cm": 3110, "mostly": "O–H stretch of hydrogen-bonded OH on two Hf"}], "held_groups": "By PBEsol's forces in fields of ±0.1 V/Å, and with each bond as a local mode, the held bonds' stretches' summed normal intensity goes from 62 to 55 km/mol for 3 O–H."}, "run_times": ["r²SCAN+rVV10 relaxation in VASP, after a rough warm-up in PBEsol, 3 runs (126 to 129 atoms): 1,582 to 7,788 s each on 32 vCPUs (AMD EPYC, Intel Xeon).", "r²SCAN+rVV10 force constants and dipole derivatives by finite differences in VASP, after a rough warm-up in PBEsol, 8 runs (126 to 129 atoms): 2,249 to 18,458 s each on 32 vCPUs (AMD EPYC).", "rev-vdW-DF2 relaxation in VASP, after a rough warm-up in PBEsol, 3 runs (126 to 129 atoms): 1,130 to 13,836 s each on 16 vCPUs (AMD EPYC).", "rev-vdW-DF2 force constants and dipole derivatives by finite differences in VASP, after a rough warm-up in PBEsol, 6 runs (126 to 129 atoms): 1,731 to 19,401 s each on 16 vCPUs (AMD EPYC, Intel Xeon).", "PBEsol relaxation in VASP, after a rough warm-up in PBEsol, 3 runs (126 to 129 atoms): 1,282 to 9,622 s each on 16 vCPUs (AMD EPYC).", "PBEsol force constants and dipole derivatives by finite differences in VASP, after a rough warm-up in PBEsol, 6 runs (126 to 129 atoms): 1,556 to 9,834 s each on 16 vCPUs (AMD EPYC).", "PBEsol Born charges by perturbation theory in VASP, after a rough warm-up in PBEsol, 2 runs (126 to 129 atoms): 9,593 to 19,636 s each on 16 vCPUs (AMD EPYC).", "PBEsol forces in two fields along the normal in VASP, after a rough warm-up in PBEsol, 2 runs (126 to 129 atoms): 695 to 927 s each on 16 vCPUs (AMD EPYC)."]}